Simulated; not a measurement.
{"formula": "Zr2FeCo3", "space_group": "P6_3/mmc", "property": "magnetocrystalline anisotropy and orbital moments", "method": {"name": "r²SCAN with spin–orbit coupling, in the projected form, by second variation, summed by tetrahedra, without the spins' canting", "program": "dft", "known_error": "On 20 ferromagnetic metals in our tests, given their measured structures and orders, it had the measured easy direction for 16 and the anisotropy constant within a factor of two for 10, but another order can reverse its sign. r²SCAN has no unique form for spins that can tilt. On 60 random magnets with small cells, in the DFT code but with smearing, older PAW data and coarser k-meshes, the spin–orbit part in its multicollinear form, which we trust less, differed from the projected form's by a median of 21%, and had the other sign for 6."}, "notes": ["The anisotropy is for 0 K, and includes the dipolar energy. We haven't tested the orbital moments against measurements.", "The remaining notes are on the crystal's structure and ground state.", "r²SCAN puts the magnetic metals Cr, Fe and Co too low in energy beside many of their compounds, so one that has been made can seem unstable, most of all where that element is among its competing phases.", "r²SCAN can give a metal moments that are too large, or that the real one lacks, and can choose the wrong order."], "caution": "The crystal's structure or ground state is in some doubt; see the notes after the results.", "structure": {"cell": {"a": 5.033, "c": 7.783}, "sites": [["Zr", "4f", "1/3", "2/3", 0.0569], ["Fe", "2a", 0, 0, 0], ["Co", "6h", 0.8315, 0.663, 0.25]], "relaxed_in": "r²SCAN", "starting_structure": "a calculated one from the Alexandria database"}, "values": {"anisotropy_constant_MJ_per_m3": 0.37, "anisotropy_energy_meV_per_magnetic_atom": 0.049, "easy_axis": "c", "hard_axis": "a", "direction_is_clear_of_the_k_point_error": false, "orbital_moments_μB": {"spins along c": {"Zr": -0.007, "Fe": 0.048, "Co": 0.076}, "spins along [120]": {"Zr": -0.009, "Fe": 0.048, "Co": 0.072}}}, "ground_state": {"method": "r²SCAN", "program": "dft", "energy_above_hull_meV_per_atom": 64, "magnetic_order": "antiferromagnetic"}, "notes_on_the_results": {"notes": ["In the calculated order, spins are parallel out to 2.44 Å, and opposed in 2/3 of the Co–Co pairs at 2.49 Å and in none at 2.54 Å. The real crystal's pattern can be another.", "Spin–orbit coupling is added to the collinear state by second variation. In r²SCAN the spin moments within atomic spheres are Zr ±0.12; Fe ±2.78; Co ±1.57 and ±1.27 μB. The magnetic atoms are taken to be those of Fe and Co.", "The easiest direction comes out as c. Spins along [120] cost 0.049 meV per magnetic atom more, and along a, the hardest, 0.089. The barrier between the first two is K = 0.366 MJ/m³, to within about 0.239 from the k-points and how they are summed. K is too near its error, so which direction is easier isn't settled. The order has less symmetry than the crystal, and this is for the domain whose spins are reversed by the shortest step along [110] and kept by that along a.", "In meV per magnetic atom, the energy along [120] less that along c is made of −0.070 from spin–orbit coupling in second variation with smearing, +0.064 from removing the smearing and +0.055 from the dipolar fields between the atoms (without a sample's shape). Half the change in each element's spin–orbit energy is Zr −0.025, Fe −0.056, Co +0.013. That splits what two elements cause together equally between them, and would add up to the first part if second order were exact. The shares leave out what removing the smearing adds, so they are at best a rough guide to which element causes the anisotropy.", "Orbital moments are means over a site's atoms, projected on orthogonalised (Löwdin) atomic orbitals, in second variation, and positive where parallel to the atom's spin.", "The dipolar part is summed over the spin density of the run without spin–orbit coupling. It leaves out each atom's field on itself, taking an atom to be all the points that lie nearest to it.", "In its projected form, r²SCAN sees the spin density only along the direction that is being tested, so a tilt of the spins away from that direction has no exchange field. Symmetry lets the spins cant when they lie along some of these directions. The projected form leaves out the energy of that canting, which can exceed the whole anisotropy, and reverse its sign.", "The finest k-mesh has 3,456 points. The directions' energies are summed on it by tetrahedra, which have no smearing but converge more slowly with the k-mesh. The density, the spin and orbital moments and the elements' shares have a Gaussian smearing of 0.1 eV. The PAW data and the cutoff, of 561 eV, are the defaults of the DFT code.", "The remaining notes are on the crystal's structure and ground state.", "In its magnetic order, a distortion strains the crystal by up to 1.2% and shifts atoms by up to 0.01 Å, which is averaged out in the structure that is given."]}, "run_times": {"this_property": ["r²SCAN single point (24 atoms, 128 k-points, spin-polarised): 25 s on 16 vCPUs (Intel Xeon).", "NumPy and SciPy, dipolar sum over the spin density: 6 s on 16 vCPUs (Intel Xeon).", "r²SCAN single point with force-theorem magnetic anisotropy, continued from the converged state, 2 runs (24 atoms, 128 k-points, spin-polarised): 6.3 min (1,024-point k-mesh for the non-self-consistent bands) and 15 min (3,456-point k-mesh for the non-self-consistent bands) on 16 vCPUs (Intel Xeon).", "Together these used 5.9 vCPU-hours."]}}